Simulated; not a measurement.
{"property": "adsorption energy", "adsorbate": "HfCl4", "adsorbate_name": "hafnium tetrachloride", "adsorbate_formula": "Cl4Hf", "surface": "bare amorphous InGaZnO₄", "series": ["Adsorption of compounds of Hf on bare amorphous InGaZnO₄, changing the ligands", "Adsorption of the compounds MCl4 on bare amorphous InGaZnO₄, changing the central atom M"], "definition": "The energy of the slab with one adsorbate, less those of the relaxed clean slab and the free adsorbate, so that a negative one means binding. It has no zero-point, thermal or spin–orbit term.", "method": "Plane-wave PAW DFT, with a dipole correction and Gaussian smearing of 0.01 eV, extrapolated to none. r²SCAN+rVV10 relaxed the slabs at a cutoff of 570 eV with the Γ point. rev-vdW-DF2, RPBE-D3, HSE06-D3 and ωB97M-V are self-consistent single points on those structures, at 510 eV (570 for ωB97M-V). D3 is the dftd3 library's, with zero damping for RPBE and Becke–Johnson damping for HSE06. The free adsorbate is in a box, at Γ. The DFT code's cutoffs are the middle of a smooth edge, and its single points have its search for lower electronic states. The slab's runs have no spin, and that with the adsorbate was tested for a magnetic state.", "slab": "The slab was cut from a glass that the learned potential PET-MAD-S 1.6 quenched from the melt, and that r²SCAN+rVV10 relaxed to zero stress. Its lower part is held, and carries three split water molecules. That potential placed the water, and annealed the slab, and r²SCAN+rVV10 then chose among several forms. Its cell has 51 O, 12 Zn, 12 In, 12 Ga and 6 H, and one adsorbate on one side, which is 0.86 per nm².", "search": "The learned potential PET-MAD with D3 and another learned potential proposed poses from 208 starts and 48 further moves. DFT took a few steps in 9 trials, and went on to relax 3. The search was for the whole molecule, and didn't look for its reactions, whose products may lie much lower. Starts were put in contact, so a barrier may lie between the gas and a structure here.", "known_errors": "Against 25 measured energies of small molecules on bare MgO, TiO₂ and ZnO, r²SCAN+rVV10 passed our check. It missed them by 0.12 eV on average (20% of their mean), always binding too strongly, and changes between like cases by 0.08 eV (23%). The other methods' errors in the energies were 9% in rev-vdW-DF2, 17% in RPBE-D3, 24% in HSE06-D3 and 19% in ωB97M-V. None of those adsorbates had Cl or Hf, so this case counts as unchecked. In 76 adsorptions of molecules on silicon and, less often, its oxide and nitride, mostly weak ones, the mean differences from our values corrected to CCSD(T) were 8% (0.05 eV) for r²SCAN+rVV10, 10% for rev-vdW-DF2, 12% for ωB97M-V, 15% for RPBE-D3 and 17% for HSE06-D3. In 70 random cases, two searches that were at least as thorough as this one differed by over 0.05 eV in five (by up to 1.2 eV, or about 50%), and in a sixth only one of them found a minimum with the molecule whole. So a lower structure is missed in a few per cent or more. In 25 cases, 1.3 to 2 times the area moved the energy by 0.02 eV on average (1%), and 0.19 at most. In 27 cases on nine crystalline faces, a slab half as thick again moved it by 0.01 eV on average (1%) and 0.08 at most, but on rutile TiO₂(110) the thickness moved it by up to 0.3 eV (12%). ", "notes": ["This is one patch of 1.2 nm² of one glass, whose sites differ from each other and from other patches'."], "adsorption_energy_eV": {"r²SCAN+rVV10": -3.81, "rev-vdW-DF2": -3.17, "RPBE-D3": -2.77, "HSE06-D3": -3.87, "ωB97M-V": -3.97}, "agreement": "The 5 functionals agree on the sign. They span 1.20 eV, or 31% of r²SCAN+rVV10's value.", "log10_of_the_desorption_rate_per_s": {"about": "Only an estimate, which takes the binding energy for the barrier. Its prefactor of 1e16 per second is assumed, and could be off by two or three powers of ten. Each 0.1 eV of error in the energy is about another, and r²SCAN+rVV10 mostly binds too strongly, so the true rate is probably higher, and may lie outside the range. A reaction may come first.", "150 °C": {"r²SCAN+rVV10": -29, "range_over_the_functionals": [-31, -17]}, "300 °C": {"r²SCAN+rVV10": -18, "range_over_the_functionals": [-19, -8]}}, "in_r²SCAN+rVV10": {"geometry": {"about": "A bond here is a distance within 0.4 Å of the sum of two covalent radii, or 0.3 Å with H.", "binding": "Its Hf is bonded to 2 O of the surface; 1 of its Cl is bonded to 1 Zn of the surface; 1 of its Cl is bonded to 1 In of the surface; 1 of its Cl is bonded to 1 Ga of the surface.", "bonds_to_the_surface": {"adsorbate Hf (which had bonds to 4 Cl) to surface O (which had bonds to 1 Ga and 1 In)": {"ang": [2.0], "bond_index_ICOBI": [0.77]}, "adsorbate Hf (which had bonds to 4 Cl) to surface O (which had bonds to 1 Ga, 1 In and 1 Zn)": {"ang": [2.23], "bond_index_ICOBI": [0.44]}, "adsorbate Cl (which had bonds to 1 Hf) to surface Zn (which had bonds to 3 O)": {"ang": [2.3], "bond_index_ICOBI": [0.23]}, "adsorbate Cl (which had bonds to 1 Hf) to surface In (which had bonds to 4 O)": {"ang": [2.58], "bond_index_ICOBI": [0.43]}, "adsorbate Cl (which had bonds to 1 Hf) to surface Ga (which had bonds to 4 O)": {"ang": [2.58], "bond_index_ICOBI": [0.32]}}, "height_of_its_lowest_Cl_over_the_outermost_O_ang": 0.62, "its_most_changed_bonds_free_and_adsorbed_ang": {"Hf–Cl": [[2.3, 2.589], [2.3, 2.543], [2.3, 2.438], [2.3, 2.33]]}, "largest_move_in_the_slab_but_for_H_ang": {"O": 0.34}, "shortest_distance_to_its_periodic_images_ang": 6.74}, "parts_of_the_energy_eV": {"straining_the_slab": 1.3, "straining_the_adsorbate": 2.57, "joining_the_two_in_those_shapes": -7.68}, "rVV10's_term_within_the_whole_eV": -0.59, "bader_charges_e": {"net_on_the_adsorbate's_atoms": 0.03, "at_its_closest_bonds_before_and_after": {"surface O (which had bonds to 1 Ga and 1 In)": [-1.18, -1.29], "adsorbate Hf (which had bonds to 4 Cl)": [2.39, 2.56], "surface O (which had bonds to 1 Ga, 1 In and 1 Zn)": [-1.27, -1.34], "surface Zn (which had bonds to 3 O)": [1.28, 1.26]}}, "dipole_of_the_free_adsorbate_debye": 0.01, "shift_of_the_vacuum_level_on_adsorption_eV": 0.4, "vibrations": {"about": "Harmonic and unscaled. The slab is fixed but for atoms bonded to the adsorbate (unless 6.5 or more times as heavy as their partner), so some modes are partly the slab's. The zero-point change is with all of it fixed. The adsorbed list has only modes with over 12% of their kinetic energy on the adsorbate, so it may lack the Hf–O stretching against the surface, in which mostly the slab's lighter atom moves. Modes against the surface are rough, and those under 100 cm⁻¹ aren't listed.", "free_per_cm": [398, 396, 396, 383, 103, 103, 103, 103, 103], "adsorbed_per_cm": [366, 308, 293, 264, 251, 242, 235, 231, 201, 193, 179, 175, 131, 121, 113, 109], "change_of_zero_point_energy_on_adsorption_eV": 0.03}, "structure": {"about": "In Å, from the slab's nearest atom, with z along the outward normal.", "cell_ang": [[10.829, 0.0, 0.0], [0.318, 10.751, 0.0], [0.0, 0.0, 32.0]], "adsorbate": ["Hf -1.13 -1.51 0.69", "Cl -1.94 -3.91 0.84", "Cl 1.15 -2.73 0.68", "Cl -3.33 -0.46 0.62", "Cl -1.00 -1.16 2.99"], "nearest_atoms_of_the_slab": ["O 0.00 0.00 0.00", "O -1.62 -1.77 -1.47", "Zn -2.08 -3.72 -1.45", "In 1.74 -0.83 -0.97", "Ga -2.87 -0.38 -1.92", "O -2.17 1.32 -1.58", "O 1.12 -2.23 -2.35", "Zn 1.29 -4.08 -2.13", "O -4.58 -0.85 -2.26", "O -3.92 -3.84 -2.00", "O -0.71 -4.89 -2.27", "Ga -0.33 1.36 -1.22", "O -3.99 -6.63 -0.20", "O 3.60 -0.26 -0.73", "O 1.98 -5.72 -1.44", "Ga -4.37 -5.58 -1.65"]}}, "orbital_levels_from_the_vacuum_eV": {"about": "A thin slab's edges differ from a thick crystal's, and may be those of either face. An empty level within 1.2 eV of the vacuum is left out.", "r²SCAN+rVV10": {"clean_slab_over_the_whole_zone": {"highest_filled": -7.22, "lowest_empty": -5.28}, "free_adsorbate": {"highest_filled": -8.66, "lowest_empty": -2.77}, "with_the_adsorbate_on_the_mesh": {"highest_filled": -7.71, "lowest_empty": -5.69, "shares_of_those_on_the_adsorbate": [0.01, 0.01]}}, "HSE06": {"clean_slab_over_the_whole_zone": {"highest_filled": -8.01, "lowest_empty": -4.99}, "free_adsorbate": {"highest_filled": -9.29, "lowest_empty": -2.47}, "with_the_adsorbate_on_the_mesh": {"highest_filled": -8.59, "lowest_empty": -5.42, "shares_of_those_on_the_adsorbate": [0.02, 0.01]}}}, "runs_below": "They are those on the slab with its adsorbate, and any that ran out of memory. The references' had like inputs, and are left out with their warnings. The first steps were stopped after six on purpose, which the DFT code can call a failure.", "run_times": ["relaxations with a learned potential, and not DFT (98 atoms): 34 s on one shared H100.", "search for poses with the learned potential PET-MAD-S 1.6.0 and D3 (98 atoms): 845 s on 16 vCPUs (AMD EPYC).", "r²SCAN+rVV10 first steps from several poses in the DFT code, 3 runs (98 atoms): 97 to 326 s each on 8 vCPUs (AMD EPYC).", "r²SCAN+rVV10 relaxation, 3 runs (98 atoms): 87 to 118 s each on 8 vCPUs (AMD EPYC).", "r²SCAN+rVV10 forces at displaced structures, for vibrations, in the DFT code (98 atoms): 1,877 s on 8 vCPUs (AMD EPYC).", "r²SCAN+rVV10 single point (98 atoms): 369 s on 8 vCPUs (AMD EPYC).", "rev-vdW-DF2 and RPBE single points (98 atoms): 49 s on 8 vCPUs (AMD EPYC).", "HSE06 single point (98 atoms): 13 s on one H200.", "ωB97M-V single point (98 atoms): 22 s on one H200."]}